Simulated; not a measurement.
{"formula": "Ra2ScIrO6", "space_group": "Fm-3m", "property": "orbital make-up of the electronic states", "method": {"name": "r²SCAN, with Löwdin's projections of the states", "program": "our DFT code", "known_error": "In our tests on 61 crystals, our DFT code and VASP agreed within 0.05 eV on a centre and 1 point on a share nine times in ten, but another choice of orbitals often changes a share by 10 to 60% of itself, and typically moves a centre by 0.1 eV, or by 0.3 for an early metal's d and 0.7 for a metal's p."}, "notes": ["Our DFT code projects the states on free atoms' orbitals, made orthogonal by Löwdin's method, and our own script averages over energy, so counts and shares are approximate.", "A shell's centre is the mean energy of the middle 80% of its filled states, over all its element's atoms, and its marks are the means around their 10% and 90% points. Its count includes its share of the bonds, so a formally empty shell has one too.", "What a shell has below the lowest energy that is counted, as in the 2s bands of N, O and F, is left out, so its count can be short.", "Energies are from the Fermi level, and states are counted down to −12 eV. A shell may have gaps between its marks, so its centre is a mean and needn't be a level. Weight in a distant band can pull a mark far out, and the centre too.", "Densities of states are of both spins, and are converged to about 5%, except beside narrow peaks and in dips. Those at the Fermi level are averaged over about 0.1 eV, so beside a steep edge they take in its tail.", "The rest of the states lies in shells that aren't named, such as most elements' outer s, or in no orbital, as between the atoms. Most metals' empty p shells aren't projected on, so their neighbours' counts and shares take in part of that weight.", "The empty d shell of Ra is projected on for the shares, and not for the counts.", "The d shells of Ra and Sc are wide enough to take in part of the neighbours' states, so their weight in the filled states and at the Fermi level can be too high.", "These states are calculated without spin–orbit coupling, which would split Ir 5d.", "The remaining notes are on the crystal's structure and ground state.", "Nearly all the compounds of Ra from which the hull is built are copies of like elements' compounds, so a missing competing phase is likelier than usual.", "Without a U, r²SCAN can turn an insulating oxide or halide with moments into a metal.", "The magnetic orders were compared without spin–orbit coupling, which is strong on Ir, and can change which is lowest.", "r²SCAN can give a metal moments that are too large, or that the real one lacks, and can choose the wrong order."], "caution": "The crystal's structure or ground state is in some doubt; see the notes after the results.", "structure": {"cell": {"a": 8.246}, "sites": [["Ra", "8c", 0.25, 0.25, 0.25], ["Sc", "4a", 0, 0, 0], ["Ir", "4b", 0.5, 0.5, 0.5], ["O", "24e", 0.2584, 0, 0]], "relaxed_in": "r²SCAN", "starting_structure": "a guess, made by putting other elements into another crystal's structure, with its cell estimated from like compounds, by learned potentials and a fit to DFT's volumes"}, "values": {"filled_shells": {"Sc 3d": {"electrons_per_atom": 1.3, "centre_eV": -3.89, "lower_mark_eV": -7.4, "upper_mark_eV": -1.4}, "Ir 5d": {"electrons_per_atom": 6.4, "centre_eV": -4.52, "lower_mark_eV": -6.6, "upper_mark_eV": -0.5}, "O 2p": {"electrons_per_atom": 5.1, "centre_eV": -3.44, "lower_mark_eV": -6.4, "upper_mark_eV": -1.6}}, "states_at_the_fermi_level_per_eV_per_atom": 0.28, "mean_states_per_eV_per_atom_in_ranges_from_the_fermi_level": {"−1.5 to 0 eV": 0.27, "−0.3 to 0 eV": 0.23, "0 to 0.3 eV": 0.38, "0 to 1.5 eV": 0.13}, "shares_at_the_fermi_level_percent": {"Ir 5d": 51, "O 2p": 38, "Sc 3d": 4, "Ra 6d": 3, "the rest": 3}, "states_at_the_fermi_level_per_eV_per_atom_of_its_element": {"Ra 6d": 0.043, "Sc 3d": 0.11, "Ir 5d": 1.45, "O 2p": 0.18}}, "ground_state": {"method": "r²SCAN", "program": "our DFT code", "energy_above_hull_meV_per_atom": 0, "magnetic_order": "ferromagnetic"}, "notes_on_the_results": {"notes": ["Within 1.5 eV of the Fermi level the density of states, per eV and atom and averaged over about 0.1 eV, is highest (0.55) at −0.65 eV. It stays above half of that from −0.88 to −0.43 eV. Within 1.5 eV of the Fermi level it is lowest (0.000) at the upper end of that range.", "The remaining notes are on the crystal's structure and ground state.", "The Ir ions lie on a symmetry axis and, by a rough count from the net moment, may have their d level partly filled. Uniform strains that split it led to no clearly lower state, but no run started from a Jahn–Teller distortion that alternates from ion to ion. So r²SCAN could have missed a gap that needs such a distortion, or an order of the orbitals or charges.", "By the formula's charges, its Ir has four 5d electrons, and in an octahedron spin–orbit coupling usually leaves such an ion with no moment (J = 0). So the real crystal may well have no moments on Ir, and no order of them. In our tests K₂OsBr₆ and Ba₂YIrO₆ kept their moments even with the coupling, though both are really non-magnetic (Warzanowski et al., doi:10.1103/PhysRevB.108.125120, 2023; and Hammerath et al., arXiv:1707.06027, 2017)."]}, "run_times": {"this_property": ["Our DFT code, r²SCAN single point with density of states, 2 runs (10 atoms, 8×8×8 k-mesh, 14×14×14 k-mesh for the density of states, spin-polarised): 21 to 26 s each on 16 vCPUs (Intel Xeon).", "Of these, the runs added for the analysis of the shells (methods run: r²SCAN) used 5.6 vCPU-minutes.", "Of these, the runs added for the analysis of the Fermi level (methods run: r²SCAN) used 6.9 vCPU-minutes.", "A calculation may also rest on runs that weren't added for it."]}}